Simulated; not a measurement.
{"formula": "SnGe3Te4", "space_group": "Pmn2_1", "property": "infrared spectrum", "method": {"name": "r²SCAN+rVV10, from the harmonic vibrations at Γ and the Born charges, with the response to a field in r²SCAN", "program": "dft", "known_error": "In our tests of r²SCAN on 200 measured infrared and Raman lines of 41 crystals, half of the frequencies were within 1.6% and nine in ten within 7%, soft ones worst, but no intensity was compared with a measurement."}, "notes": ["By symmetry, the optical modes are 10A2, seen in Raman spectra alone; and 13A1 + 9B1 + 13B2, seen in both Raman and infrared spectra.", "Only a few kinds of bond are examined in naming a mode's motion, so it may also stretch others.", "The lines are at their harmonic, transverse frequencies, and a negative one is imaginary. Stability away from Γ wasn't calculated. Intensities are areas, averaged over directions and for a mole of the formula as it's written. A relative one has the largest as 100, and is null where symmetry forbids the line. Brackets give the direction of the field that is absorbed. Only the main shares of the kinetic energy are given.", "The values leave out spin–orbit coupling.", "The remaining notes are on the crystal's structure and ground state.", "Without spin–orbit coupling, a narrow gap in r²SCAN+rVV10 of a compound of Sb, Te, Hg or Tl can be too wide as well as too narrow."], "caution": "Some of these results are doubtful; see the notes after them.", "structure": {"cell": {"a": 12.126, "b": 6.128, "c": 6.145}, "sites": [["Sn", "2a", 0, 0.2387, 0], ["Ge", "2a", 0, 0.7777, 0.4872], ["Ge", "4b", 0.2495, 0.2838, 0.4846], ["Te", "2a", 0, 0.2435, 0.5167], ["Te", "2a", 0, 0.7458, 0.033], ["Te", "4b", 0.2435, 0.7411, 0.5326]], "relaxed_in": "r²SCAN+rVV10", "starting_structure": "a calculated one from the Alexandria database"}, "values": {"infrared_active_lines": 35, "strongest_line_cm-1": null, "as_calculated_for_the_unstable_structure": {"strongest_line_cm-1": null, "its_intensity_km_per_mol": null, "total_intensity_km_per_mol": 7586, "highest_polar_longitudinal_frequency_cm-1": 157, "lines": [{"frequency_cm-1": -40, "symmetry": "B1 (∥ a)", "relative_intensity": 100, "raman_active": true, "kinetic_energy": "Ge 66%, Te 33%", "motion": "stretches Ge–Te"}, {"frequency_cm-1": -14, "symmetry": "A2", "relative_intensity": null, "raman_active": true, "kinetic_energy": "Ge 88%", "motion": "stretches Ge–Te"}, {"frequency_cm-1": 37, "symmetry": "A1 (∥ c)", "relative_intensity": 0, "raman_active": true, "kinetic_energy": "Sn 53%, Te 39%"}, {"frequency_cm-1": 38, "symmetry": "A2", "relative_intensity": null, "raman_active": true, "kinetic_energy": "Te 40%, Ge 32%, Sn 28%"}, {"frequency_cm-1": 39, "symmetry": "B2 (∥ b)", "relative_intensity": 0, "raman_active": true, "kinetic_energy": "Te 46%, Sn 43%"}, {"frequency_cm-1": 41, "symmetry": "B1 (∥ a)", "relative_intensity": 0, "raman_active": true, "kinetic_energy": "Te 57%, Ge 38%"}, {"frequency_cm-1": 45, "symmetry": "A2", "relative_intensity": null, "raman_active": true, "kinetic_energy": "Te 49%, Ge 37%"}, {"frequency_cm-1": 47, "symmetry": "B2 (∥ b)", "relative_intensity": 8, "raman_active": true, "kinetic_energy": "Sn 50%, Te 40%"}, {"frequency_cm-1": 49, "symmetry": "A1 (∥ c)", "relative_intensity": 0, "raman_active": true, "kinetic_energy": "Te 51%, Ge 40%"}, {"frequency_cm-1": 53, "symmetry": "A1 (∥ c)", "relative_intensity": 3, "raman_active": true, "kinetic_energy": "Te 45%, Sn 41%"}, {"frequency_cm-1": 53, "symmetry": "B1 (∥ a)", "relative_intensity": 25, "raman_active": true, "kinetic_energy": "Sn 38%, Ge 33%, Te 28%"}, {"frequency_cm-1": 55, "symmetry": "B2 (∥ b)", "relative_intensity": 0, "raman_active": true, "kinetic_energy": "Te 56%, Ge 32%"}, {"frequency_cm-1": 56, "symmetry": "A2", "relative_intensity": null, "raman_active": true, "kinetic_energy": "Te 92%"}, {"frequency_cm-1": 62, "symmetry": "B2 (∥ b)", "relative_intensity": 0, "raman_active": true, "kinetic_energy": "Te 55%, Ge 37%"}, {"frequency_cm-1": 65, "symmetry": "A1 (∥ c)", "relative_intensity": 0, "raman_active": true, "kinetic_energy": "Te 55%, Ge 35%"}, {"frequency_cm-1": 66, "symmetry": "A2", "relative_intensity": null, "raman_active": true, "kinetic_energy": "Te 63%, Ge 36%"}, {"frequency_cm-1": 69, "symmetry": "A1 (∥ c)", "relative_intensity": 0, "raman_active": true, "kinetic_energy": "Te 51%, Ge 38%"}, {"frequency_cm-1": 75, "symmetry": "B1 (∥ a)", "relative_intensity": 0, "raman_active": true, "kinetic_energy": "Te 67%, Ge 33%"}, {"frequency_cm-1": 78, "symmetry": "B2 (∥ b)", "relative_intensity": 5, "raman_active": true, "kinetic_energy": "Te 63%, Ge 30%"}, {"frequency_cm-1": 79, "symmetry": "A1 (∥ c)", "relative_intensity": 6, "raman_active": true, "kinetic_energy": "Ge 54%, Te 46%", "motion": "stretches Ge–Te"}, {"frequency_cm-1": 83, "symmetry": "B2 (∥ b)", "relative_intensity": 36, "raman_active": true, "kinetic_energy": "Ge 55%, Te 43%", "motion": "stretches Ge–Te"}, {"frequency_cm-1": 85, "symmetry": "B1 (∥ a)", "relative_intensity": 34, "raman_active": true, "kinetic_energy": "Te 83%, Ge 15%"}, {"frequency_cm-1": 85, "symmetry": "A2", "relative_intensity": null, "raman_active": true, "kinetic_energy": "Te 78%, Ge 20%", "motion": "stretches Ge–Te"}, {"frequency_cm-1": 91, "symmetry": "A2", "relative_intensity": null, "raman_active": true, "kinetic_energy": "Te 70%, Sn 24%", "motion": "stretches Sn–Te"}, {"frequency_cm-1": 94, "symmetry": "B1 (∥ a)", "relative_intensity": 0, "raman_active": true, "kinetic_energy": "Te 96%"}, {"frequency_cm-1": 96, "symmetry": "A1 (∥ c)", "relative_intensity": 4, "raman_active": true, "kinetic_energy": "Ge 57%, Te 42%", "motion": "stretches Ge–Te"}, {"frequency_cm-1": 97, "symmetry": "B2 (∥ b)", "relative_intensity": 0, "raman_active": true, "kinetic_energy": "Ge 52%, Te 48%", "motion": "stretches Ge–Te"}, {"frequency_cm-1": 102, "symmetry": "B1 (∥ a)", "relative_intensity": 2, "raman_active": true, "kinetic_energy": "Ge 52%, Sn 31%, Te 17%", "motion": "stretches Ge–Te"}, {"frequency_cm-1": 102, "symmetry": "A2", "relative_intensity": null, "raman_active": true, "kinetic_energy": "Ge 52%, Te 47%", "motion": "stretches Ge–Te"}, {"frequency_cm-1": 103, "symmetry": "A1 (∥ c)", "relative_intensity": 0, "raman_active": true, "kinetic_energy": "Ge 66%, Te 27%", "motion": "stretches Ge–Te"}, {"frequency_cm-1": 104, "symmetry": "B2 (∥ b)", "relative_intensity": 21, "raman_active": true, "kinetic_energy": "Te 70%, Sn 27%", "motion": "stretches Sn–Te"}, {"frequency_cm-1": 106, "symmetry": "A1 (∥ c)", "relative_intensity": 7, "raman_active": true, "kinetic_energy": "Te 63%, Sn 21%, Ge 16%", "motion": "stretches Sn–Te"}, {"frequency_cm-1": 114, "symmetry": "A1 (∥ c)", "relative_intensity": 5, "raman_active": true, "kinetic_energy": "Te 93%", "motion": "stretches Sn–Te"}, {"frequency_cm-1": 117, "symmetry": "B2 (∥ b)", "relative_intensity": 10, "raman_active": true, "kinetic_energy": "Te 52%, Ge 39%"}, {"frequency_cm-1": 118, "symmetry": "A1 (∥ c)", "relative_intensity": 28, "raman_active": true, "kinetic_energy": "Te 53%, Ge 26%, Sn 21%", "motion": "stretches Sn–Te"}, {"frequency_cm-1": 119, "symmetry": "A2", "relative_intensity": null, "raman_active": true, "kinetic_energy": "Ge 55%, Te 23%, Sn 21%", "motion": "stretches Ge–Te"}, {"frequency_cm-1": 122, "symmetry": "B2 (∥ b)", "relative_intensity": 1, "raman_active": true, "kinetic_energy": "Te 55%, Ge 25%, Sn 20%", "motion": "stretches Sn–Te and Ge–Te"}, {"frequency_cm-1": 125, "symmetry": "B2 (∥ b)", "relative_intensity": 6, "raman_active": true, "kinetic_energy": "Te 50%, Ge 45%", "motion": "stretches Ge–Te"}, {"frequency_cm-1": 127, "symmetry": "B1 (∥ a)", "relative_intensity": 0, "raman_active": true, "kinetic_energy": "Ge 64%, Te 32%", "motion": "stretches Ge–Te"}, {"frequency_cm-1": 127, "symmetry": "A1 (∥ c)", "relative_intensity": 4, "raman_active": true, "kinetic_energy": "Ge 53%, Te 37%", "motion": "stretches Ge–Te"}, {"frequency_cm-1": 130, "symmetry": "B2 (∥ b)", "relative_intensity": 0, "raman_active": true, "kinetic_energy": "Ge 68%, Te 31%", "motion": "stretches Ge–Te"}, {"frequency_cm-1": 131, "symmetry": "A1 (∥ c)", "relative_intensity": 9, "raman_active": true, "kinetic_energy": "Ge 64%, Te 35%", "motion": "stretches Ge–Te"}, {"frequency_cm-1": 136, "symmetry": "A2", "relative_intensity": null, "raman_active": true, "kinetic_energy": "Ge 66%, Te 29%", "motion": "stretches Ge–Te"}, {"frequency_cm-1": 139, "symmetry": "B1 (∥ a)", "relative_intensity": 0, "raman_active": true, "kinetic_energy": "Ge 69%, Te 27%", "motion": "stretches Ge–Te"}, {"frequency_cm-1": 139, "symmetry": "B2 (∥ b)", "relative_intensity": 0, "raman_active": true, "kinetic_energy": "Ge 68%, Te 31%", "motion": "stretches Ge–Te"}]}}, "ground_state": {"method": "r²SCAN+rVV10", "program": "dft", "energy_above_hull_meV_per_atom": 41, "magnetic_order": "none"}, "notes_on_the_results": {"notes": ["The mode at 40i cm⁻¹ would give the strongest line if its frequency were real. No line or strength counts as a value, since the structure is unstable.", "The Born charges, as means over directions and each element's atoms, are 6.67 for Sn, 5.17 for Ge and −5.55 for Te. A line's dipole needn't follow from the mean Born charges, since their principal values run from 3.36 to 7.09 for Ge and from −7.35 to −3.86 for Te.", "An imaginary frequency means that in r²SCAN+rVV10 the crystal would distort along that vibration. Moving the atoms along the vibration at 40i cm⁻¹ would lower the space group to Pc."]}, "run_times": {"this_property": ["r²SCAN+rVV10 finite-difference Γ-point phonons with their ground state, 2 runs (16 atoms): 7.5 min (100 k-points) and 24 min (392 k-points) on 16 vCPUs (AMD EPYC).", "r²SCAN DFPT permittivity and Born charges with their ground state (16 atoms, 100 k-points, 630-point k-mesh for the density and further k-points of its own for the field's response): 8.0 min on 32 vCPUs (AMD EPYC).", "Together these used 13 vCPU-hours."]}}